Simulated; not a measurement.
{"formula": "BaLaAu2Zn2", "space_group": "P-3m1", "property": "Mössbauer parameters", "of": {"nucleus": "197Au"}, "method": {"name": "r²SCAN", "program": "dft", "known_error": "Those of linear gold(I) were 11 to 38% too small, and those of square-planar gold(III) up to 1.9 mm/s off, most of all where the measured one is near zero."}, "notes": ["Spin–orbit coupling is left out, which can move the gradients at and beside Au. In our tests it moved some heavy elements' by next to nothing, and Bi's in Bi₂Se₃ by over half.", "The line was fitted to shifts from −1.47 to +2.45 mm/s, so one outside that range may be further off."], "structure": {"cell": {"a": 4.618, "c": 8.345}, "sites": [["Ba", "1a", 0, 0, 0], ["La", "1b", 0, 0, 0.5], ["Au", "2d", "1/3", "2/3", 0.2833], ["Zn", "2d", "1/3", "2/3", 0.7207]], "relaxed_in": "r²SCAN", "starting_structure": "a calculated one from the Alexandria database"}, "values": {"sites": {"Au": {"isomer_shift_mm_per_s": null, "quadrupole_splitting_mm_per_s": 3.07, "Vzz_1e21_V_per_m2": 28.9, "asymmetry": 0, "Vzz_axis": "along c"}}}, "ground_state": {"method": "r²SCAN", "program": "dft", "energy_above_hull_meV_per_atom": 1, "magnetic_order": "none"}, "notes_on_the_results": {"notes": ["The parameters are for atoms at rest. Velocities are for the γ ray of 77.3 keV. The splitting has the sign of eQVzz, for the ground level's tabulated quadrupole moment Q of +547 mb (Stone, IAEA, INDC(NDS)-0833, 2021).", "At Au the isomer shift comes out as +5.76 mm/s.", "By Löwdin's projections in the DFT code, Au's d orbitals hold 9.68 electrons, and dxy + dx²−y² − (dxz + dyz)/2 − dz² is −0.02, with z along the axis of Vzz. These counts move charge from anions to cations, so they compare only between sites with like neighbours, and to about 0.03 electron. A positive imbalance makes Vzz more positive, but uneven p orbitals, which aren't counted, often outweigh it.", "The isomer shift is against a source in Pt, from the density at the nucleus by a straight line that is fitted to the measured shifts of 12 sites. It misses those by nearly a fifth of their range, so the shift isn't given as a value."]}, "run_times": {"this_property": ["r²SCAN single point with electric field gradients (6 atoms, 3,087 k-points): 2.5 min on 4 vCPUs (Intel Xeon).", "r²SCAN single point with electric field gradients on a coarser k-mesh as a check (6 atoms, 1,536 k-points): 21 s on 4 vCPUs (Intel Xeon).", "r²SCAN single point (6 atoms, 726 k-points): 22 s on 4 vCPUs (AMD EPYC).", "Together these used 13 vCPU-minutes."]}}